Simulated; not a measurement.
{"formula": "ZnInGaO4", "crystal": "ordered InGaZnO4", "space_group": "R3m", "property": "how much a point defect lowers the lattice thermal conductivity", "of": {"defect": "F on O's site", "site": "3a (0, 0, 0.3548)", "charge": 1, "unpaired_electrons": 0, "guest's_distance_from_that_site_in_r²SCAN_Å": 0.22, "masses_amu": {"F": 19.0, "O": 16.0}, "1e20_per_cm3_as_percent_of_the_atoms": 0.12}, "series": ["Defects on O's site in ordered InGaZnO4, at a charge of +1, as scatterers of heat", "F on O's site in ordered InGaZnO4, at each charge, as a scatterer of heat", "F on O's site in different crystals, at a charge of +1, as a scatterer of heat"], "method": {"programs": "VASP 6.6.1 for the forces, phono3py 4.13 for three-phonon scattering and the Boltzmann equation, FourPhonon 1.3 for four-phonon scattering, and our own scripts for the sum over the three lowest branches, isotope scattering (by Tamura's formula), relaxations, force constants and T-matrix", "steps": ["The defect's spin and starting structure were taken from a separate search of ours in VASP, among several structures. By that search's energies in r²SCAN, set against HSE06's band edges, this is its stable charge for Fermi levels from 0 to 3 eV above the valence-band top, in a gap of 3.03 eV.", "It was relaxed in r²SCAN in supercells of 63 and 175 sites, and from r²SCAN's structure in HSE06 and in PBEsol in 63, each at that method's own lattice constants, in a uniform background charge. Its distances and stretching constants are given for the large supercell in r²SCAN, and for the small one in the other two.", "In each of those, force constants were calculated for the guest and its first neighbours, and for any far-moved or spin-bearing atoms and their neighbours, by moves of ±0.02 Å, with symmetry used for equivalent atoms. In r²SCAN's small supercell that was done for the nearest 17 atoms, out to about the second neighbours, and every method takes the outer ones' part from there. HSE06 and PBEsol take the change from the small supercell to the large one from r²SCAN. Further out, to about 9 Å, the change in the force constants comes from the defect's strain and the pure crystal's third-order constants.", "Each phonon's rate of scattering is the T-matrix's, which holds to all orders for one defect in an endless crystal (after Mingo and others, 2010). It's averaged over the defect's orientations, multiplied by the concentration, and added to the phonon's other rates. A rate that is given for a frequency is a weighted mean over the phonons within about 12% of it, each scaled to it as the fourth power (or within about 20% and as the square, for the pure crystal's). So near a sharp resonance it can be far from the rate at that very frequency. Mass and bonds interfere, so their separate parts don't add up to the whole. A resonance here is a frequency at which one scattering channel's phase shift rises through an odd multiple of π/2, where that channel scatters as strongly as it can. It may be sharp or very broad, and is counted only if the shift goes on by at least 0.1π before it falls back. The shifts are found with the crystal's spectrum smoothed over about 0.2% of its highest frequency, so a resonance that needs a sharper feature of that spectrum, such as a flat band's edge, isn't counted. In 200 tests on coarser grids of frequencies and wavevectors, 96% gave the same result within 3%. In the others the lowest resonance moved by up to 60%, or was found on only one grid.", "The pure crystal was relaxed in each method, at 0 K and with no thermal expansion. HSE06's was relaxed in r²SCAN with the hybrid's change in the forces and stress added, as found in a supercell of 63 atoms.", "Its harmonic force constants come from moving each atom by ±0.02 Å, in r²SCAN in a supercell of 224 atoms. HSE06's and PBEsol's are those, plus the method's own difference from r²SCAN in 63 atoms. Each supercell has one k-point, away from Γ, and a cutoff of 420 eV. The dipoles' long-range part has VASP's Born charges in PBEsol, and the electronic permittivity in r²SCAN from our DFT code. It's multiplied by 1.07 in HSE06 and 0.89 in PBEsol, as fitted to their distant force constants.", "Its third- and fourth-order constants were fitted to the forces in small, randomly shaken supercells, in r²SCAN and in PBEsol. HSE06 has no fit of its own. It takes r²SCAN's, with the third order multiplied by 0.97, the ratio of the two methods' cubic forces in one shaken supercell.", "The conductivity is the lattice's alone, with three-phonon, four-phonon and natural isotope scattering, and is a mean over directions unless one is named. Relaxation times were summed over a mesh of 4,761 wavevectors, except in the three lowest branches, which our own script summed over 6,000 distinct ones that crowd towards Γ. There the three- and four-phonon rates are interpolated, with the three-phonon ones near Γ calculated on meshes two and four times as fine. For longer waves than were calculated, both are taken to fall as the square of the frequency. What the full solution of the Boltzmann equation adds to the relaxation times' result was taken from a mesh of 729 wavevectors, and the tunnelling between branches was added."], "known_error": "This method missed our pass mark against measurements at 300 K. For 11 impurities that give few free carriers, r²SCAN's added thermal resistivity is typically off by a factor of 1.6, either way, where the mark was 1.5. The worst three are off by 2.5 to 3, and the conductivity itself typically by 22%. Of 21 pairs of their samples that differ clearly, 15 are in the right order. A twelfth impurity gave no result. No oxide is in that check. It's much worse for dopants that give free carriers. For five in Si, 3C-SiC and GaN, the measured added resistivity is typically four times r²SCAN's, and can be far more, probably because the carriers' own scattering is left out. So these values aren't those of a crystal with that many free carriers. The change in the force constants is cut off beyond the nearest atoms, in every method alike. Against r²SCAN's own forces for a frozen sound wave, on ten dopants, that put the bonds' part of the scattering off by about 10% in the middle of the acoustic band, and by a typical factor of 1.5 (2.7 at worst) at the lowest frequencies tested, either way. Against published calculations of 12 defects, r²SCAN's added resistivity is within 40% for nine. For three shallow dopants it's about two to four times smaller than theirs, which we haven't explained."}, "results": {"r²SCAN": {"mean_conductivity_at_300_K_without_free_carriers_W_per_m_K": {"pure": 24.6, "1e17 per cm³": 24.6, "1e18 per cm³": 24.6, "1e19 per cm³": 24.2, "1e20 per cm³": 21.6, "1e21 per cm³": 14.8}, "defects_per_cm3_that_lower_it_by": {"a tenth": 7.4e+19, "half": "over 1e21"}, "with_1e20_defects_per_cm3": {"fall_at_300_K_percent": 12, "added_thermal_resistivity_at_300_K_m_K_per_kW": 5.7, "conductivity_at_300_K_with_part_of_the_scattering_W_per_m_K": {"the change of mass alone": 24.6, "the change of the bonds alone": 21.6}, "other_conductivities_W_per_m_K": {"across c, at 300 K": {"pure": 27.8, "with_defects": 24.3}, "along c, at 300 K": {"pure": 18.2, "with_defects": 16.2}, "at 200 K": {"pure": 43.5, "with_defects": 35.6}, "at 400 K": {"pure": 17.2, "with_defects": 15.6}, "at 600 K": {"pure": 10.6, "with_defects": 9.96}, "with boundaries that limit free paths to 20 nm, at 300 K": {"pure": 5.76, "with_defects": 5.23}, "with boundaries that limit free paths to 100 nm, at 300 K": {"pure": 10.4, "with_defects": 8.92}, "with boundaries that limit free paths to 1000 nm, at 300 K": {"pure": 17.0, "with_defects": 14.3}}, "below_which_half_of_the_heat_is_carried_by_relaxation_times_at_300_K": {"free_path_nm": {"pure": 180}}, "mean_scattering_rates_of_phonons_at_300_K_per_ns": {"0.5 THz": {"by_the_defects": 0.0091, "by_their_mass_alone": 1.1e-05, "by_their_bonds_alone": 0.0091, "in_the_pure_crystal": 1.8}, "1 THz": {"by_the_defects": 0.26, "by_their_mass_alone": 0.00018, "by_their_bonds_alone": 0.26, "in_the_pure_crystal": 8.0}, "1.5 THz": {"by_the_defects": 3.0, "by_their_mass_alone": 0.00096, "by_their_bonds_alone": 3.0, "in_the_pure_crystal": 21}, "2 THz": {"by_the_defects": 45, "by_their_mass_alone": 0.0031, "by_their_bonds_alone": 43, "in_the_pure_crystal": 37}, "3 THz": {"by_the_defects": 34, "by_their_mass_alone": 0.021, "by_their_bonds_alone": 34, "in_the_pure_crystal": 130}, "4 THz": {"by_the_defects": 39, "by_their_mass_alone": 0.046, "by_their_bonds_alone": 38, "in_the_pure_crystal": 170}}}, "lowest_resonance": {"frequency_THz": 2.3}, "the_guest's_neighbours": [{"to": "3 Zn", "distance_Å": 2.13, "stretching_constant_eV_per_Å2": 1.4}, {"to": "1 Ga", "distance_Å": 2.4, "stretching_constant_eV_per_Å2": -1.4}], "O's_neighbours_in_the_pure_crystal": [{"to": "1 Ga", "distance_Å": 1.97, "stretching_constant_eV_per_Å2": 5.3}, {"to": "3 Zn", "distance_Å": 2.0, "stretching_constant_eV_per_Å2": 4.9}], "principal_stiffnesses_against_moving_that_atom_alone_eV_per_Å2": {"F": [3.5, 5.8, 5.8], "O in the pure crystal": [13.2, 13.2, 13.5]}}, "HSE06": {"mean_conductivity_at_300_K_without_free_carriers_W_per_m_K": {"pure": 25.5, "1e17 per cm³": 25.5, "1e18 per cm³": 25.4, "1e19 per cm³": 25.0, "1e20 per cm³": 22.3, "1e21 per cm³": 15.1}, "defects_per_cm3_that_lower_it_by": {"a tenth": 7.1e+19, "half": "over 1e21"}, "with_1e20_defects_per_cm3": {"fall_at_300_K_percent": 13, "added_thermal_resistivity_at_300_K_m_K_per_kW": 5.7, "conductivity_at_300_K_with_part_of_the_scattering_W_per_m_K": {"the change of mass alone": 25.5, "the change of the bonds alone": 22.3}, "other_conductivities_W_per_m_K": {"across c, at 300 K": {"pure": 28.7, "with_defects": 25.0}, "along c, at 300 K": {"pure": 19.1, "with_defects": 16.8}, "at 200 K": {"pure": 44.8, "with_defects": 36.4}, "at 400 K": {"pure": 17.8, "with_defects": 16.0}, "at 600 K": {"pure": 11.0, "with_defects": 10.3}, "with boundaries that limit free paths to 20 nm, at 300 K": {"pure": 5.88, "with_defects": 5.33}, "with boundaries that limit free paths to 100 nm, at 300 K": {"pure": 10.7, "with_defects": 9.12}, "with boundaries that limit free paths to 1000 nm, at 300 K": {"pure": 17.4, "with_defects": 14.6}}, "below_which_half_of_the_heat_is_carried_by_relaxation_times_at_300_K": {"free_path_nm": {"pure": 180}}, "mean_scattering_rates_of_phonons_at_300_K_per_ns": {"0.5 THz": {"by_the_defects": 0.011, "by_their_mass_alone": 1e-05, "by_their_bonds_alone": 0.011}, "1 THz": {"by_the_defects": 0.28, "by_their_mass_alone": 0.00016, "by_their_bonds_alone": 0.28, "in_the_pure_crystal": 8.2}, "1.5 THz": {"by_the_defects": 2.9, "by_their_mass_alone": 0.00086, "by_their_bonds_alone": 2.9, "in_the_pure_crystal": 20}, "2 THz": {"by_the_defects": 38, "by_their_mass_alone": 0.0026, "by_their_bonds_alone": 37, "in_the_pure_crystal": 35}, "3 THz": {"by_the_defects": 37, "by_their_mass_alone": 0.014, "by_their_bonds_alone": 37, "in_the_pure_crystal": 120}, "4 THz": {"by_the_defects": 39, "by_their_mass_alone": 0.047, "by_their_bonds_alone": 38, "in_the_pure_crystal": 170}}}, "lowest_resonance": {"frequency_THz": 2.5}, "the_guest's_neighbours": [{"to": "2 Zn"}, {"to": "1 Zn", "stretching_constant_eV_per_Å2": 1.5}, {"to": "1 Ga", "distance_Å": 2.41, "stretching_constant_eV_per_Å2": -1.5}], "O's_neighbours_in_the_pure_crystal": [{"to": "1 Ga", "distance_Å": 1.97, "stretching_constant_eV_per_Å2": 4.7}, {"to": "3 Zn", "distance_Å": 2.0, "stretching_constant_eV_per_Å2": 4.9}], "principal_stiffnesses_against_moving_that_atom_alone_eV_per_Å2": {"F": [3.4, 6.0, 6.1], "O in the pure crystal": [13.5, 13.5, 13.7]}}, "PBEsol": {"mean_conductivity_at_300_K_without_free_carriers_W_per_m_K": {"pure": 23.3, "1e17 per cm³": 23.3, "1e18 per cm³": 23.3, "1e19 per cm³": 22.9, "1e20 per cm³": 20.4, "1e21 per cm³": 14.0}, "defects_per_cm3_that_lower_it_by": {"a tenth": 7.3e+19, "half": "over 1e21"}, "with_1e20_defects_per_cm3": {"fall_at_300_K_percent": 12, "added_thermal_resistivity_at_300_K_m_K_per_kW": 6.1, "conductivity_at_300_K_with_part_of_the_scattering_W_per_m_K": {"the change of mass alone": 23.3, "the change of the bonds alone": 20.5}, "other_conductivities_W_per_m_K": {"across c, at 300 K": {"pure": 26.2, "with_defects": 22.8}, "along c, at 300 K": {"pure": 17.5, "with_defects": 15.6}, "at 200 K": {"pure": 41.0, "with_defects": 33.5}, "at 400 K": {"pure": 16.3, "with_defects": 14.8}, "at 600 K": {"pure": 10.2, "with_defects": 9.54}, "with boundaries that limit free paths to 20 nm, at 300 K": {"pure": 5.48, "with_defects": 4.96}, "with boundaries that limit free paths to 100 nm, at 300 K": {"pure": 9.81, "with_defects": 8.42}, "with boundaries that limit free paths to 1000 nm, at 300 K": {"pure": 16.0, "with_defects": 13.5}}, "below_which_half_of_the_heat_is_carried_by_relaxation_times_at_300_K": {"free_path_nm": {"pure": 190}}, "mean_scattering_rates_of_phonons_at_300_K_per_ns": {"0.5 THz": {"by_the_defects": 0.0097, "by_their_mass_alone": 1.2e-05, "by_their_bonds_alone": 0.0097, "in_the_pure_crystal": 1.9}, "1 THz": {"by_the_defects": 0.29, "by_their_mass_alone": 0.00019, "by_their_bonds_alone": 0.29, "in_the_pure_crystal": 8.4}, "1.5 THz": {"by_the_defects": 3.8, "by_their_mass_alone": 0.001, "by_their_bonds_alone": 3.8, "in_the_pure_crystal": 22}, "2 THz": {"by_the_defects": 59, "by_their_mass_alone": 0.0035, "by_their_bonds_alone": 58, "in_the_pure_crystal": 40}, "3 THz": {"by_the_defects": 32, "by_their_mass_alone": 0.033, "by_their_bonds_alone": 31, "in_the_pure_crystal": 120}, "4 THz": {"by_the_defects": 42, "by_their_mass_alone": 0.048, "by_their_bonds_alone": 42, "in_the_pure_crystal": 190}}}, "lowest_resonance": {"frequency_THz": 2.2}, "the_guest's_neighbours": [{"to": "2 Zn"}, {"to": "1 Zn", "stretching_constant_eV_per_Å2": 1.4}, {"to": "1 Ga", "distance_Å": 2.37, "stretching_constant_eV_per_Å2": -1.2}], "O's_neighbours_in_the_pure_crystal": [{"to": "1 Ga", "distance_Å": 1.97, "stretching_constant_eV_per_Å2": 4.8}, {"to": "3 Zn", "distance_Å": 2.0, "stretching_constant_eV_per_Å2": 4.7}], "principal_stiffnesses_against_moving_that_atom_alone_eV_per_Å2": {"F": [3.3, 5.5, 5.5], "O in the pure crystal": [12.5, 12.5, 12.8]}}}, "structure": {"host": {"cell_in_Å": {"r²SCAN": {"a": 3.317, "c": 25.809}, "HSE06": {"a": 3.313, "c": 25.837}, "PBEsol": {"a": 3.317, "c": 25.791}}, "sites_in_r²SCAN": [["Zn", "3a", 0.0, 0.0, -0.0004], ["In", "3a", 0.0, 0.0, 0.2153], ["Ga", "3a", 0.0, 0.0, 0.4313], ["O", "3a", 0.0, 0.0, 0.0973], ["O", "3a", 0.0, 0.0, 0.3548], ["O", "3a", 0.0, 0.0, 0.507], ["O", "3a", 0.0, 0.0, 0.9232]], "starting_structure": "a calculated one from the Materials Project"}, "the_guest's_place_in_r²SCAN_as_fractions_of_the_cell": [0.0, 0.0, 0.346], "nearby_atoms_in_r²SCAN_in_Å_from_the_guest_with_x_along_a_and_y_in_the_plane_of_a_and_b": [["F", 0.0, 0.0, 0.0], ["Zn", -1.81, 1.05, -0.39], ["Zn", 0.0, -2.09, -0.39], ["Zn", 1.81, 1.05, -0.39], ["Ga", 0.0, 0.0, 2.4], ["O", -1.59, 0.92, 2.06], ["O", 0.0, -1.84, 2.06], ["O", 1.59, 0.92, 2.06], ["O", -1.66, 0.96, -2.32], ["O", 0.0, -1.92, -2.32], ["O", 1.66, 0.96, -2.32], ["O", 1.68, -2.88, 0.22], ["O", 1.66, 2.89, 0.22], ["O", -1.66, 2.89, 0.22], ["O", 3.34, -0.01, 0.22], ["O", -3.34, -0.01, 0.22], ["O", -1.68, -2.88, 0.22], ["In", 0.0, 0.0, -3.38]]}, "notes": {"on all the methods": ["These values are for this defect alone, spread at random, with no clusters or precipitates. The higher concentrations may be far more than the crystal can dissolve.", "A charged defect comes with free carriers or with other defects that balance its charge, and their own scattering is left out, as is any heat that carriers conduct. For a shallow dopant, the free carriers can scatter more than the dopant does.", "The charge's pull on the ions is included only within the supercell. In 16 tests in r²SCAN, carrying it on to 11 Å by Coulomb's law typically raised the added resistivity by about 10% (from −4 to +21%), so it's probably a little low here, unless other charges screen that pull. The rates at the lowest frequencies typically rose by half, and at most nearly threefold, while some others fell. In 56 more tests it moved the lowest resonance by over 10% in about a tenth, and at most by a factor of two.", "In r²SCAN the defect has less symmetry in the small supercell than in the large one. So where HSE06 and PBEsol split neighbours or stiffnesses that are alike in r²SCAN, that's probably their small supercell's doing.", "Spin–orbit coupling is left out.", "In r²SCAN, the added resistivity at 1e20 per cm³ changes by 0.2% without the finest mesh of wavevectors, by relaxation times, and by 12% if the second neighbours' own force constants come from the strain alone.", "The real material's atoms are disordered, which scatters phonons strongly. This ordered model conducts much better, so a defect lowers its conductivity by a larger share.", "The pure crystal's own force constants and scattering rates were calculated once beforehand, in 1,491 core-hours, which the runs below leave out.", "VASP prints its BRMIX warning once in a charged cell's first, rough run, since that starts from neutral atoms' density. That one is harmless."]}, "run_times": ["r²SCAN relaxation in VASP (63 atoms): 1,034 s on 16 vCPUs (Intel Xeon).", "r²SCAN force constants in VASP, 3 runs (63 atoms): 463 to 2,940 s each on 16 vCPUs (AMD EPYC, Intel Xeon).", "the change in the force constants, and the supercell's stability, 4 runs: 2 s each on 4 vCPUs (AMD EPYC, Intel Xeon).", "r²SCAN relaxation in VASP, 2 runs (175 atoms): 1,202 to 2,044 s each on 32 vCPUs (AMD EPYC).", "r²SCAN force constants in VASP, 3 runs (175 atoms): 2,623 to 4,864 s each on 32 vCPUs (AMD EPYC).", "the T-matrix, and the Boltzmann equation in phono3py, 3 runs: 247 to 366 s each on 16 vCPUs (AMD EPYC).", "the scattering's phase shifts, for any resonances, 3 runs: 76 to 88 s each on 16 vCPUs (AMD EPYC).", "HSE06 relaxation in VASP (63 atoms): 1,444 s on 16 vCPUs (AMD EPYC).", "HSE06 force constants in VASP, 4 runs (63 atoms): 1,654 to 2,746 s each on 16 vCPUs (AMD EPYC, Intel Xeon).", "PBEsol relaxation in VASP (63 atoms): 252 s on 16 vCPUs (AMD EPYC).", "PBEsol force constants in VASP (63 atoms): 1,238 s on 16 vCPUs (AMD EPYC)."]}